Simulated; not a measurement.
{"formula": "Cs2Al(NO3)5", "space_group": "P3_121", "property": "effective masses", "method": {"name": "r²SCAN without spin–orbit coupling or phonons, as the bare bands' conductivity masses, averaged over each edge's carriers at 300 K", "program": "The DFT code and BoltzTraP2 26.3.1"}, "notes": ["A carrier's mass is the harmonic mean over directions.", "The distance to the next band is the least at one k-point, among the states within 0.1 eV of the edge.", "A density-of-states mass gives the effective density of states at 300 K, and can lie under the conductivity mass where a band isn't parabolic.", "Values are capped at 50 mₑ. A heavier mass is only rough, and the interpolation's noise can make it far too light.", "Coordinates of k are in the reciprocal axes of the conventional cell.", "The remaining notes are on the crystal's structure and ground state.", "The gap in r²SCAN is typically 20 to 30% too narrow, by our tests."], "caution": "Some of these results are doubtful; see the notes after them.", "values": {"electron_mass_mₑ": 14, "electron_masses_by_direction_mₑ": {"in the ab plane": "over 50", "along c": 4.8}, "electron_density_of_states_mass_mₑ": 11, "effective_density_of_conduction_states_at_300_K_per_cm3": 9e+20, "conduction_bottom_at": "H", "distance_to_the_next_conduction_band_eV": 0.0, "hole_mass_mₑ": "over 50", "hole_masses_by_direction_mₑ": {"in the ab plane": "over 50", "along c": 25}, "hole_density_of_states_mass_mₑ": 23, "effective_density_of_valence_states_at_300_K_per_cm3": 2.7e+21, "valence_top_at": "near k = (0, 0, 0.1)", "distance_to_the_next_valence_band_eV": 0.0}, "structure": {"cell": {"a": 11.059, "c": 9.954}, "sites": [["Cs", "3a", 0.2959, 0, "1/3"], ["Cs", "3b", 0.4624, 0, "5/6"], ["Al", "3a", 0.6862, 0, "1/3"], ["N", "3a", 0.902, 0, "1/3"], ["N", "6c", 0.0937, 0.749, 0.9406], ["N", "6c", 0.2454, 0.6834, 0.5811], ["O", "3a", 0.0106, 0, "1/3"], ["O", "6c", 0.0293, 0.7042, 0.36], ["O", "6c", 0.088, 0.8815, 0.6009], ["O", "6c", 0.1089, 0.6181, 0.5948], ["O", "6c", 0.1269, 0.7623, 0.8126], ["O", "6c", 0.1882, 0.3777, 0.3534], ["O", "6c", 0.1884, 0.4981, 0.9081], ["O", "6c", 0.2985, 0.61, 0.5742]], "relaxed_in": "r²SCAN", "starting_structure": "a calculated one from the Materials Project"}, "ground_state": {"method": "r²SCAN", "program": "dft", "energy_above_hull_meV_per_atom": 0, "magnetic_order": "none"}, "notes_on_the_results": {"notes": ["Electrons, whose edge lies at H: 2100 mₑ in the ab plane and 4.84 along c, with a harmonic mean of 14.5. Their density-of-states mass, with all bands and valleys, is 10.9 mₑ. At the edge's own wavevector, the next band lies 0.25 eV higher. Among the states within 0.1 eV of the edge, that vertical distance falls to zero.", "Holes, whose edge lies at a point near k = (0, 0, 0.1): 140 mₑ in the ab plane and 25.2 along c, with a harmonic mean of 55. Their density-of-states mass, with all bands and valleys, is 22.6 mₑ. At the edge's own wavevector, the next band lies 0.01 eV lower. Among the states within 0.1 eV of the edge, that vertical distance falls to zero.", "The interpolation failed our checks on a uniform k-mesh of 80 points, so these masses are from one of 162, with any finer points near the band edges."], "on_the_method": {"known_error": "We have no test on bands as narrow as its electrons' and holes', whose masses depend strongly on the functional, and whose real carriers often hop as small polarons."}}, "run_times": {"this_property": ["r²SCAN single point with band energies, 13 runs (69 atoms, 12 k-points): from 13 s (bands at 1 k-point) to 7.7 min (bands at 320 k-points) on 16 vCPUs (AMD EPYC), summing to 44 min.", "BoltzTraP2, band interpolation and Boltzmann transport, 2 runs (69 atoms, 15 bands): 5 s (106 irreducible k-points) and 26 s (623 irreducible k-points) on 4 vCPUs (AMD EPYC).", "Together these used 12 vCPU-hours."]}}